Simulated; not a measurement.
{"formula": "SrCa2O3", "space_group": "P-3m1", "property": "point defect", "of": {"defect": "interstitial Ca"}, "method": {"name": "DD-RSH-CAM supercell at one k-point, with the atoms held where r²SCAN left them after a search in PBEsol, and corrected for its size", "program": "VASP 6.6.1, with our DFT code for the band gap and the permittivities, and pydefect 0.10.1 for the correction"}, "notes": ["Charges from +2 to 0 were calculated, in a supercell of 54 atoms whose images lie 10.4 Å apart. There, at one mean-value k-point, away from Γ, VASP relaxed seven defect structures with PBEsol, and then, with r²SCAN, the best at each charge that the defect held. A relaxation stops, often at its first step in the second functional, once it is predicted to gain under 4 meV more in the first or 8 meV in the second, and that gain is counted. One that runs out of steps may have up to 50 meV left. The size correction (after Kumagai and Oba) uses a static permittivity of 15.2 to 15.3 by axis.", "Only its likeliest places were calculated, so a lower one may have been missed.", "The remaining notes are on the crystal's structure and ground state.", "The gap in r²SCAN is typically 20 to 30% too narrow, by our tests."], "caution": "Some of these results are doubtful; see the notes after them.", "values": {"stable_charges": null, "transition_levels": null}, "structure": {"cell": {"a": 3.474, "c": 8.536}, "sites": [["Sr", "1a", 0, 0, 0], ["Ca", "2d", "1/3", "2/3", 0.3401], ["O", "1b", 0, 0, 0.5], ["O", "2d", "1/3", "2/3", 0.8198]], "relaxed_in": "r²SCAN", "starting_structure": "a calculated one from the Open Quantum Materials Database"}, "ground_state": {"method": "r²SCAN", "program": "our DFT code", "energy_above_hull_meV_per_atom": 25, "magnetic_order": "none"}, "notes_on_the_results": {"notes": ["VASP then ran DD-RSH-CAM on three of the defect's structures and on the perfect cell, with the atoms held. Those are the states that were stable in r²SCAN or might become so, and the hybrid hasn't tested any other charge. The valence-band top is the perfect cell's highest level, moved by r²SCAN's step from its k-point to the true top, and the gap of 6.7 eV is DD-RSH-CAM's by our DFT code. DD-RSH-CAM's share of exact exchange falls from 100% at short range to 28% at long range, which is the inverse of the crystal's electronic permittivity, and is half way between at 0.3 Å.", "Its levels in DD-RSH-CAM aren't settled, since at a charge of +1 a carrier has a wide orbital, which in so small a cell gains up to 0.5 eV too much by exchange with itself.", "Counting from the valence-band top, the study from r²SCAN's energies, in HSE06's gap of 5.0 eV, has (+2/+1) not settled; (+1/0) not settled. Not all of that study's levels are settled.", "These further numbers aren't settled. By DD-RSH-CAM's own states, at +2, +1 and 0, (+2/+1) lies 0.78 eV below the conduction-band bottom. The energy of an electron in a wide orbital depends on the cell. At its one k-point, the perfect crystal's lowest empty level lies 0.39 eV above the conduction-band bottom, and the electron gains up to 0.54 eV by exchange with itself."], "on_the_method": {"known_error": "This sort of defect wasn't checked systematically, but donors' levels deeper than 0.1 eV were 0.4 eV from measured ones on average, and anion vacancies' 0.2 eV."}}, "run_times": {"this_property": ["Our DFT code, r²SCAN DFPT permittivity and Born charges with their ground state (6 atoms, 144 k-points, further k-points of its own for the field's response): 25 s on 4 vCPUs (AMD EPYC 7R13).", "Our DFT code, RPA@r²SCAN dielectric matrix at one q-point with its ground state (6 atoms, 9 k-points, 801 empty bands, 150 eV screening cutoff): 5 s on 4 vCPUs (AMD EPYC).", "Our DFT code, DD-RSH-CAM single point (6 atoms, 81 k-points): 14 s on 16 vCPUs (Intel Xeon).", "Our DFT code, DD-RSH-CAM's screened stand-in single point with band energies (6 atoms, 81 k-points, bands at 1 k-point): 14 s on 16 vCPUs (AMD EPYC).", "Our DFT code, r²SCAN single point (6 atoms, 144 k-points): 4 s on 4 vCPUs (AMD EPYC).", "Our DFT code, HSE06 single point with band energies (6 atoms, 81 k-points, bands at 1 k-point): 15 s on 16 vCPUs (AMD EPYC).", "Our DFT code, r²SCAN single point with band energies (6 atoms, 243 k-points, bands at 4 k-points): 5 s on 4 vCPUs (AMD EPYC).", "Our DFT code, r²SCAN DFPT Γ-point phonons, permittivity and Born charges with their ground state (6 atoms, 144 k-points, further k-points of its own for the field's response): 31 s on 4 vCPUs (AMD EPYC).", "pydefect, finite-size charge corrections, 16 runs: 2 to 3 s each on 4 vCPUs (AMD EPYC), summing to 34 s.", "Its runs, timed or not, include those on the perfect crystal, and the semilocal search for the defect's structures."]}}